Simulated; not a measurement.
{"material": "amorphous Sb₁₁Se₈₉", "family": "infrared chalcogenide glasses", "design": {"base": "Se", "second": "Sb", "second_percent": 11, "third": null, "third_percent": 0, "fourth": null, "fourth_percent": 0}, "nominal_atomic_percent": {"Sb": 11.0, "Se": 89.0}, "method": "A learned potential (a NEP) made 4 melts of about 100 atoms at 1400 K. The DFT code then cooled them on r²SCAN+rVV10's own forces, from 1200 to 300 K at 14 K/ps under 0.3 GPa, at Γ, with large-core PAW datasets, a cutoff of 300 eV, a smearing of 0.15 eV, steps of 10 fs and a loose convergence of the electrons. It then relaxed the atoms and the volume at 0 K, with its usual datasets. The load was chosen to bring six trial glasses near their measured densities when a learned potential cooled them. So fast a quench leaves more disorder than a real glass has, and the composition may really crystallise or unmix. The DFT code calculated the cells in r²SCAN+rVV10 at Γ, without spin. A cell counts as relaxed if no force is over 0.15 eV/Å. A learned potential proposes how the ions follow a strain or a field, and directions in which it slides are pinned. That can leave one cell's modulus a fifth too high. The moduli are Voigt's averages, an upper bound. Neighbours are counted within 0.4 Å of the sum of their covalent radii but not across four-membered rings, and their means are over the atoms. The mean bond length averages each kind of bond's median. The formation energy is from the elements' crystals, in the same build and at the same cutoff but on their own k-meshes, with no correction. The electrons' responses are plain r²SCAN's. ε∞ and the Born charges are by perturbation theory, on a shifted 2×2×2 mesh. The spectrum is the DFT code's, of independent electrons on a 2×2×2 mesh, with the empty bands raised by HSE06's shift. Tauc's line is fitted where α is 100,000 to 400,000 per cm. The index is at 1550 nm, from that spectrum alone. The index leaves out the defects' absorption, below the Tauc gap or under 0.25 eV in r²SCAN. From that cut up to the foot of the range of Tauc's fit, or to 0.2 eV above the cut if that is higher, ε₂ is capped by a curve of Tauc's form, (1 − cut/E)², which is scaled to meet the spectrum there, so that ε₂ falls to zero with no step. That shape is a choice. The index's standard error holds the cut and the cap still. A nearly gapless cell's index can be a fifth from the others'.", "check_against_measurements": "None of these values has been checked against measurements.", "density_g_per_cm3": {"mean": 4.419, "standard_error": 0.071, "cells": 4}, "youngs_modulus_gpa": null, "refractive_index": {"mean": 2.691, "standard_error": 0.051, "cells": 4}, "static_dielectric_constant": {"mean": 9.379, "standard_error": 0.466, "cells": 4}, "tauc_gap_ev": {"mean": 1.573, "standard_error": 0.086, "cells": 4}, "mean_coordination": {"mean": 2.109, "standard_error": 0.004, "cells": 4}, "mean_bond_length_angstrom": {"mean": 2.437, "standard_error": 0.004, "cells": 4}, "formation_energy_ev_per_atom": {"mean": 0.016, "standard_error": 0.004, "cells": 4}, "reuss_lower_bound_on_youngs_modulus_gpa": null, "neighbours": {"Sb": {"Se": {"number": 3.0, "median_distance_angstrom": 2.617}}, "Se": {"Sb": {"number": 0.369, "median_distance_angstrom": 2.617}, "Se": {"number": 1.631, "median_distance_angstrom": 2.356}}}, "spectrum": {"note": "Near and below the gap it includes the defect states that so fast a quench leaves. There one cell's transition can dominate, and so coarse a mesh can exaggerate it.", "photon_energy_ev": [0.6, 1.1, 1.6, 2.1, 2.6, 3.1, 3.6, 4.1, 4.6], "epsilon_2": [0.0, 0.0, 0.027, 1.857, 5.064, 7.494, 8.721, 9.081, 8.479]}, "each_cells_hse06_gap_between_levels_at_gamma_ev": [1.865, 1.923, 1.71, 1.669], "hse06_shift_of_the_spectrum_ev": 0.552, "each_cells_refractive_index": [2.66, 2.575, 2.701, 2.821], "notes_on_the_results": {"why_null": "Values of youngs_modulus_gpa and reuss_lower_bound_on_youngs_modulus_gpa that aren't known to be sound are left out.", "remarks": ["HSE06's highest filled and lowest empty levels at Γ may be a defect's.", "HSE06's shift is how much further apart it puts the six levels on each side of the gap, on average, than r²SCAN does.", "Tauc's line is fitted to the cells' mean r²SCAN spectrum of independent electrons, raised by HSE06's shift, where α is 100,000 to 400,000 cm⁻¹.", "The cells that have a spectrum have a mean density of 4.419 g/cm³.", "The index depends on the place and the shape of its cut. With a linear ramp from 0.2 eV below the cut to 0.2 eV above it, in place of the cap, it would be 2.691."]}, "run_times": ["melt and quench on a learned NEP in LAMMPS, and an anneal on PET-MAD-S 1.6, of which only 4 hot melts are used here, 6 runs (97 to 104 atoms): 907 to 1,005 s each on 4 vCPUs (AMD EPYC).", "r²SCAN+rVV10 dynamics in the DFT code, for one of a quench's four stages, 16 runs (97 to 104 atoms): 2,729 to 6,317 s each on 16 vCPUs (Intel Xeon).", "r²SCAN+rVV10 relaxation, 4 runs (97 to 104 atoms): 154 to 440 s each on 8 vCPUs (AMD EPYC, Intel Xeon).", "r²SCAN+rVV10 elastic constants in the DFT code, with the ions' moves proposed by the learned potential PET-MAD-S 1.6, 4 runs (97 to 104 atoms): 200 to 501 s each on 16 vCPUs (AMD EPYC, Intel Xeon).", "r²SCAN optical spectrum and HSE06 levels in the DFT code, 4 runs (97 to 104 atoms): 243 to 378 s each on 16 vCPUs (Intel Xeon).", "r²SCAN response to a field in the DFT code, 4 runs (97 to 104 atoms): 387 to 1,143 s each on 16 vCPUs (AMD EPYC, Intel Xeon).", "r²SCAN+rVV10 force constants in the DFT code, along moves proposed by the learned potential PET-MAD-S 1.6, 4 runs (97 to 104 atoms): 132 to 204 s each on 16 vCPUs (AMD EPYC, Intel Xeon)."]}